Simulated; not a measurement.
{"formula": "HfRh3Si2", "space_group": "C2/m", "property": "plasma frequency and Fermi velocity", "method": {"name": "r²SCAN", "program": "The DFT code and BoltzTraP2 26.3.1", "known_error": "In our tests on 28 metals, its plasma frequencies missed the measured ones by 13% in the median and were mostly too high, most of all in the magnets Fe and FeSn, at 1.7 and 2.6 times the measured."}, "notes": ["BoltzTraP2 interpolated the bands from 1677 irreducible k-points. The sums over the Fermi surface are at 300 K, without spin–orbit coupling. The plasma frequency is Drude's, unscreened. All electrons are taken to have one mean free path λ, which isn't calculated. Correlations that make electrons heavier are left out."], "values": {"plasma_frequency_eV": 2.73, "rms_fermi_velocity_1e5_m_per_s": 2.98, "resistivity_times_mean_free_path_1e-16_ohm_m2": 21.2, "lowest_plasma_frequency_eV": 1.84, "highest_plasma_frequency_eV": 3.14, "resistivity_times_mean_free_path_along_best_axis_1e-16_ohm_m2": 16.2, "resistivity_times_mean_free_path_along_worst_axis_1e-16_ohm_m2": 45.7}, "structure": {"cell": {"a": 15.662, "b": 3.826, "c": 9.487, "beta": 108.89}, "sites": [["Hf", "2a", 0, 0, 0], ["Hf", "4i", 0.1571, 0, 0.6874], ["Rh", "2d", 0, 0.5, 0.5], ["Rh", "4i", 0.0372, 0, 0.3232], ["Rh", "4i", 0.2193, 0, 0.3893], ["Rh", "4i", 0.3206, 0, 0.0436], ["Rh", "4i", 0.3842, 0, 0.8087], ["Si", "4i", 0.1955, 0, 0.129], ["Si", "4i", 0.3632, 0, 0.5511], ["Si", "4i", 0.458, 0, 0.2201]], "relaxed_in": "r²SCAN", "starting_structure": "a calculated one from the Alexandria database"}, "ground_state": {"method": "r²SCAN", "program": "dft", "energy_above_hull_meV_per_atom": 75, "magnetic_order": "none"}, "notes_on_the_results": {"notes": ["The plasma frequency is 3.14 eV along b, 3.01 at 9° from a and 1.84 at 9° from the normal to the ab plane, with a root mean square of 2.73. On their own k-mesh, these sums have 0.48 states per eV and atom at the Fermi level.", "The resistivity times λ is 16.2 × 10⁻¹⁶ Ω m² along b, 17.3 at 9° from the normal to the bc plane and 45.7 at 9° from c, with a harmonic mean of 21.2."]}, "run_times": {"this_property": ["r²SCAN single point with band energies, 8 runs (18 atoms, 200 k-points): from 27 s (bands at 86 k-points) to 2.0 min (bands at 838 k-points) on 16 vCPUs, summing to 8.3 min.", "BoltzTraP2, band interpolation and Boltzmann transport, 4 runs (18 atoms, 7 bands): from 3 s (234 irreducible k-points) to 17 s (1,677 irreducible k-points) on 4 vCPUs (AMD EPYC), summing to 30 s.", "Together these used 2.2 vCPU-hours."]}}